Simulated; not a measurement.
{"formula": "Cs2KEuF6", "space_group": "Fm-3m", "property": "Mössbauer parameters", "of": {"nucleus": "151Eu"}, "method": {"name": "r²SCAN", "program": "dft", "known_error": "In our tests its isomer shifts missed 26 measured ones by 1.3 mm/s on average, of a range of 14."}, "notes": ["The parameters are for atoms at rest. Velocities are for the γ ray of 21.54 keV. The coupling is eQVzz, for the ground level's tabulated quadrupole moment Q of +903 mb (Stone, IAEA, INDC(NDS)-0833, 2021).", "The isomer shift is against EuF₃, from the density at the nucleus by a straight line that is fitted to the measured shifts of 26 sites. It spreads the shifts of Eu(II) about half as widely again as they are measured. For Eu(III) it has held only in oxides and a fluoride. Beside Cl and Br, r²SCAN left that ion partly divalent, and its shift 4 mm/s too low. We haven't compared this nucleus's calculated couplings with measured ones.", "Spin–orbit coupling is left out, which can move the gradients at and beside Eu. In our tests it moved some heavy elements' by next to nothing, and Bi's in Bi₂Se₃ by over half.", "The gradients are those of the magnetic state, whose order, uneven filling of the orbitals or slight distortion can give a site a gradient or an asymmetry that the structure's symmetry forbids.", "The remaining notes are on the crystal's structure and ground state.", "r²SCAN puts Eu's filled 4f levels too high, which narrows the gap of a compound of divalent Eu or closes it, and its volume can be 5% too small. It also binds trivalent Eu too weakly, by about 0.6 eV for each Eu atom beyond its usual error, in our test against measurement.", "Beside the open 4f shell of trivalent Ce, Eu or Yb, the gap in r²SCAN usually opens at the 4f levels, and was 4 to 8 times too narrow in our tests on five oxides.", "r²SCAN can choose the wrong magnetic order, or give one to a crystal that really has none."], "caution": "The crystal's structure or ground state is in some doubt; see the notes after the results.", "structure": {"cell": {"a": 9.531}, "sites": [["Cs", "8c", 0.25, 0.25, 0.25], ["K", "4a", 0, 0, 0], ["Eu", "4b", 0.5, 0.5, 0.5], ["F", "24e", 0.2672, 0, 0]], "relaxed_in": "r²SCAN", "starting_structure": "a calculated one from the Alexandria database"}, "values": {"sites": {"Eu": {"isomer_shift_mm_per_s": 2.5, "quadrupole_coupling_mm_per_s": null}}}, "ground_state": {"method": "r²SCAN", "program": "dft", "energy_above_hull_meV_per_atom": 0, "magnetic_order": "ferromagnetic", "kind_of_order_is_decided_in_this_method": false}, "notes_on_the_results": {"notes": ["At Eu the calculation gives a quadrupole coupling eQVzz of +4.13 mm/s, from Vzz = +3.29 along ⟨111⟩ and η = 0, with Vzz in 10²¹ V/m².", "No quadrupole coupling is given as a value, since the f shell isn't half full, and this calculation can't be relied on for which of its orbitals are filled.", "No hyperfine field is given, since in our tests at Eu and Gd its contact part was 3 to 8 times the whole measured field.", "The structure's symmetry would allow no gradient at Eu, but the calculated crystal lies slightly off that symmetry, by too little to be shown.", "The remaining notes are on the crystal's structure and ground state.", "Its Eu has a moment of about 6 μB, which marks it as trivalent, or nearly so. The real trivalent ion has no moment in its ground state, since its orbital moment, which is left out here, cancels its spin. r²SCAN also puts its one empty majority-spin 4f level at or just above the Fermi level, which closes any real gap or makes it far too narrow.", "The magnetic order is undecided, since the lowest states are too close to rank with confidence.", "A distortion to a lower symmetry strains the crystal by up to 0.3% and shifts atoms by up to 0.05 Å, which is averaged out in the structure that is given."]}, "run_times": {"this_property": ["r²SCAN single point with electric field gradients (10 atoms, 6×6×6 k-mesh, spin-polarised): 80 s on 4 vCPUs (Intel Xeon)."]}}